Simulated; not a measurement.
{"formula": "Ca2MnPuO6", "space_group": "R-3", "property": "orbital make-up of the electronic states", "method": {"name": "r²SCAN+U (U = 1.7 eV on Mn and 1 eV on Pu), with Löwdin's projections of the states", "program": "dft", "known_error": "We haven't tested it with a U on an f shell, and without a U another choice of orbitals often changes a share by 10 to 60% of itself, and typically moves a centre by 0.1 eV, or by 0.3 for an early metal's d and 0.7 for a metal's p."}, "notes": ["The DFT code projects the states on free atoms' orbitals, made orthogonal by Löwdin's method, and our own script averages over energy, so counts and shares are approximate.", "A shell's centre is the mean energy of the middle 80% of its filled states, over all its element's atoms, and its marks are the means around their 10% and 90% points. Its count includes its share of the bonds, so a formally empty shell has one too.", "What a shell has below the lowest energy that is counted, as in the 2s bands of N, O and F, is left out, so its count can be short.", "Energies are from the valence-band top, and states are counted down to −12 eV. A shell may have gaps between its marks, so its centre is a mean and needn't be a level. Weight in a distant band can pull a mark far out, and the centre too.", "The U lowers the filled states of the shell that it acts on and raises the empty ones, so these figures depend on its size.", "In reality the 5f states of Pu are much changed by spin–orbit coupling and by correlation, which are left out, so their figures are only a rough guide.", "The shares of the highest filled and the lowest empty state are means over any states that are degenerate with them. Those within 0.3 eV can differ, since a flatter band nearby can outweigh that state.", "The rest of the states lies in shells that aren't named, such as most elements' outer s, or in no orbital, as between the atoms. Most metals' empty p shells aren't projected on, so their neighbours' counts and shares take in part of that weight.", "The empty d shell of Ca is projected on for the shares, and not for the counts.", "The d shells of Ca and Pu are wide enough to take in part of the neighbours' states, so their weight in the filled states can be too high.", "The remaining notes are on the crystal's structure and ground state.", "In our tests on oxides, the gap in r²SCAN with a U missed measured ones by 0.5 eV on average, and was about as often too wide as too narrow.", "With spin–orbit coupling a gap in r²SCAN+U is usually too narrow, so it needn't be nearer the real one than the gap without.", "r²SCAN+U can choose the wrong magnetic order, or give one to a crystal that really has none."], "caution": "The crystal's structure or ground state is in some doubt; see the notes after the results.", "values": {"filled_shells": {"Mn 3d": {"electrons_per_atom": 4.8, "centre_eV": -4.48, "lower_mark_eV": -5.8, "upper_mark_eV": -1.9}, "Pu 6d": {"electrons_per_atom": 1.5, "centre_eV": -3.82, "lower_mark_eV": -5.4, "upper_mark_eV": -2.4}, "Pu 5f": {"electrons_per_atom": 4.8, "centre_eV": -1.39, "lower_mark_eV": -3.5, "upper_mark_eV": -0.2}, "O 2p": {"electrons_per_atom": 5.0, "centre_eV": -3.03, "lower_mark_eV": -5.1, "upper_mark_eV": -1.5}}, "shares_within_0.3_eV_of_the_valence_band_top_percent": {"Pu 5f": 64, "O 2p": 31, "Mn 3d": 1, "Ca 3d": 1, "the rest": 3}, "shares_within_0.3_eV_of_the_conduction_band_bottom_percent": {"Pu 5f": 39, "Mn 3d": 29, "O 2p": 22, "Pu 6d": 2, "Ca 3d": 1, "the rest": 6}, "shares_of_the_highest_filled_state_percent": {"Pu 5f": 63, "O 2p": 34, "the rest": 3}, "shares_of_the_lowest_empty_state_percent": {"Mn 3d": 53, "O 2p": 30, "Pu 6d": 8, "Ca 3d": 1, "the rest": 9}, "other_spins_edge_below_the_valence_band_top_eV": 1.34, "other_spins_edge_above_the_conduction_band_bottom_eV": 1.09, "top_and_bottom_have_opposite_spins": false}, "structure": {"cell": {"a": 5.69, "c": 13.5}, "sites": [["Ca", "6c", 0, 0, 0.2329], ["Mn", "3a", 0, 0, 0], ["Pu", "3b", 0, 0, 0.5], ["O", "18f", 0.033, 0.4239, 0.7491]], "relaxed_in": "r²SCAN+U (U = 1.7 eV on Mn and 1 eV on Pu)", "starting_structure": "a calculated one from the Alexandria database"}, "ground_state": {"method": "r²SCAN+U", "program": "dft", "energy_above_hull_meV_per_atom": 102, "magnetic_order": "ferromagnetic"}, "notes_on_the_results": {"notes": ["The remaining notes are on the crystal's structure and ground state.", "The ground state's moments on plutonium are the spins alone, without the orbital moments that spin–orbit coupling brings. The real moments on plutonium, and their order, may be quite different, or they may vanish.", "The electrons with a U may settle in several states, and this is the lowest that a search found in this cell."]}, "run_times": {"this_property": ["r²SCAN+U single point with density of states, 2 runs (10 atoms, 6×6×6 k-mesh, 12×12×12 k-mesh for the density of states, spin-polarised): 32 to 55 s each on 16 vCPUs.", "Of these, the runs added for the analysis of the shells (methods run: r²SCAN+U) used 8.5 vCPU-minutes.", "Of these, the runs added for the analysis of the band edges (methods run: r²SCAN+U) used 15 vCPU-minutes.", "A calculation may also rest on runs that weren't added for it."]}}